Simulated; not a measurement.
{"formula": "Bi2Te3", "space_group": "R-3c", "property": "orbital make-up of the electronic states", "method": {"name": "r²SCAN+rVV10, with Löwdin's projections of the states", "program": "our DFT code", "known_error": "In our tests on 61 crystals, our DFT code and VASP agreed within 0.05 eV on a centre and 1 point on a share nine times in ten, but another choice of orbitals often changes a share by 10 to 60% of itself, and typically moves a centre by 0.1 eV, or by 0.3 for an early metal's d and 0.7 for a metal's p."}, "notes": ["Our DFT code projects the states on free atoms' orbitals, made orthogonal by Löwdin's method, and our own script averages over energy, so counts and shares are approximate.", "A shell's centre is the mean energy of the middle 80% of its filled states, over all its element's atoms, and its marks are the means around their 10% and 90% points. Its count includes its share of the bonds, so a formally empty shell has one too.", "Energies are from the valence-band top, and states are counted down to −17 eV. A shell may have gaps between its marks, so its centre is a mean and needn't be a level. Weight in a distant band can pull a mark far out, and the centre too.", "The shares of the highest filled and the lowest empty state are means over any states that are degenerate with them. Those within 0.3 eV can differ, since a flatter band nearby can outweigh that state.", "The rest of the states lies in shells that aren't named, such as most elements' outer s, or in no orbital, as between the atoms.", "These states are calculated without spin–orbit coupling, which would split Bi 6p and Te 5p, and could mix or swap the make-up of the band edges.", "The remaining notes are on the crystal's structure and ground state.", "The ground state's two gaps alone don't show whether spin–orbit coupling has inverted the bands.", "Without spin–orbit coupling, the gap in r²SCAN+rVV10 of a compound of Pb, Bi or Po can be far wider than the real one, as it is in PbTe and Bi₂Te₃.", "With spin–orbit coupling a gap in r²SCAN+rVV10 is usually too narrow, unless the bands are inverted, so it needn't be nearer the real one than the gap without."], "structure": {"cell": {"a": 7.856, "c": 21.165}, "sites": [["Bi", "12c", 0, 0, 0.1538], ["Te", "18e", 0.3039, 0, 0.25]], "relaxed_in": "r²SCAN+rVV10", "starting_structure": "a calculated one from the Alexandria database"}, "values": {"filled_shells": {"Bi 6s": {"electrons_per_atom": 2.0, "centre_eV": -10.89, "lower_mark_eV": -12.9, "upper_mark_eV": -4.6}, "Bi 6p": {"electrons_per_atom": 2.5, "centre_eV": null, "lower_mark_eV": null, "upper_mark_eV": -1.8}, "Te 5s": {"electrons_per_atom": 1.9, "centre_eV": -10.65, "lower_mark_eV": -12.5, "upper_mark_eV": -7.9}, "Te 5p": {"electrons_per_atom": 4.4, "centre_eV": -2.08, "lower_mark_eV": -4.8, "upper_mark_eV": -0.6}}, "shares_within_0.3_eV_of_the_valence_band_top_percent": {"Te 5p": 91, "Bi 6s": 6, "Bi 6p": 2, "the rest": 1}, "shares_within_0.3_eV_of_the_conduction_band_bottom_percent": {"Bi 6p": 66, "Te 5p": 20, "Te 5s": 11, "the rest": 3}, "shares_of_the_highest_filled_state_percent": {"Te 5p": 95, "Bi 6s": 4, "the rest": 1}, "shares_of_the_lowest_empty_state_percent": {"Bi 6p": 78, "Te 5s": 12, "Te 5p": 7, "the rest": 3}}, "ground_state": {"method": "r²SCAN+rVV10", "program": "our DFT code", "energy_above_hull_meV_per_atom": 110, "magnetic_order": "none"}, "notes_on_the_results": {"notes": ["Part of Bi 6p lies far down, among the s bands, which pull its lower mark down to −9.3 eV, and can pull its centre too, which comes out at −3.73 eV, so neither is given as a value.", "The remaining notes are on the crystal's structure and ground state.", "The crystal lies 110 meV per atom above another structure of this formula, a measured one (COD 9012064) in space group R-3m."]}, "run_times": {"this_property": ["Our DFT code, r²SCAN+rVV10 single point with density of states (10 atoms, 5×5×5 k-mesh, 9×9×9 k-mesh for the density of states): 24 s on 16 vCPUs (AMD EPYC)."]}}